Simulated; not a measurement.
{"formula": "TiV3O8", "space_group": "P1", "property": "band gap", "method": {"name": "HSE06, without phonons or spin–orbit coupling", "program": "dft", "known_error": "In our tests on seven magnetic oxides of Ti or V, HSE06's gap was 0.9 to 2.2 eV wider than the measured one."}, "notes": ["The least direct gap is taken within one spin.", "HSE06 can hold up moments and open a false gap in a compound that is really a metal, as many with one d electron or a mixed valence are.", "Coordinates of k are in the reciprocal axes of the conventional cell.", "The remaining notes are on the crystal's structure and ground state.", "r²SCAN+U can choose the wrong magnetic order, or give one to a crystal that really has none.", "A U can give moments to a compound with one d electron that really has none, as it does the metal SrVO₃, and VO₂, whose ions really pair.", "With a U, an order of the d orbitals can distort a crystal far more than it really does."], "caution": "The crystal's structure or ground state is in some doubt; see the notes after the results.", "structure": {"cell": {"a": 3.714, "b": 6.357, "c": 6.435, "alpha": 106.58, "beta": 90.34, "gamma": 106.38}, "sites": [["Ti", "1a", 0, 0, 0], ["V", "1a", 0.6229, 0.2362, 0.4536], ["V", "1a", 0.6591, 0.4167, 0.0373], ["V", "1a", 0.9659, 0.826, 0.4168], ["O", "1a", 0.0811, 0.1506, 0.379], ["O", "1a", 0.177, 0.3559, 0.0197], ["O", "1a", 0.459, 0.8956, 0.4206], ["O", "1a", 0.5468, 0.0936, 0.0658], ["O", "1a", 0.6798, 0.35, 0.7205], ["O", "1a", 0.7619, 0.5063, 0.3513], ["O", "1a", 0.8705, 0.7329, 0.0925], ["O", "1a", 0.9458, 0.8861, 0.72]], "relaxed_in": "r²SCAN+U (U = 1.4 eV on Ti and 1 eV on V)", "starting_structure": "a calculated one from the Materials Project"}, "values": {"band_gap_eV": 1.89, "gap_type": "indirect", "valence_top_at": "zone-boundary point k = (0.5, 0, −0.5)", "conduction_bottom_at": "zone-boundary point k = (0, 0, 0.5)", "least_direct_gap_eV": 2.37, "least_direct_gap_at": "zone-boundary point k = (0, 0, 0.5)", "sizes_of_the_largest_moments_within_atomic_spheres_μB": {"V": 0.77}}, "ground_state": {"method": "r²SCAN+U", "program": "dft", "energy_above_hull_meV_per_atom": 22, "band_gap_eV": 0.38, "magnetic_order": "ferromagnetic", "kind_of_order_is_decided_in_this_method": false}, "notes_on_the_results": {"notes": ["Both edges belong to the majority spin.", "The remaining notes are on the crystal's structure and ground state.", "The crystal's relaxation began in space group Cm with 12 atoms in the primitive cell, and didn't keep that symmetry.", "The magnetic order is undecided, since the lowest states are too close to rank with confidence.", "The gap depends on the order: in r²SCAN+U and on the same k-points, another state, with opposed spins and no net moment, has a gap that is 0.24 eV wider."]}, "run_times": {"this_property": ["HSE06 single point with band energies (12 atoms, 72 k-points, bands at 5 k-points, spin-polarised): 83 s on 16 vCPUs (AMD EPYC)."]}}